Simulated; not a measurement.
{"formula": "Zn2TaN3", "space_group": "Cmc2_1", "property": "refractive index and optical absorption", "method": {"name": "r²SCAN by independent particles, moved to HSE06's gap, without excitons, local fields, phonons or spin–orbit coupling", "program": "dft", "known_error": "In our tests on 54 crystals with direct gaps over 1.2 eV, it missed the refractive index measured below the gap by 3% on average, while Abbe numbers were about a quarter too high, and absorption near the edge was often only half the measured."}, "notes": ["The onsets share the error of HSE06's gap. In our tests on 150 semiconductors to which it gave 1 to 4 eV, HSE06 missed the measured gap by 0.3 eV on average, and was up to about 1 eV too narrow in ionic ones.", "Coordinates of k are in the reciprocal axes of the conventional cell.", "The remaining notes are on the crystal's structure and ground state.", "The gap in r²SCAN is typically 20 to 30% too narrow, by our tests."], "values": {"refractive_index_at_long_wavelengths": 2.45, "electronic_permittivity": 5.98, "refractive_index_at_589_nm": 2.54, "refractive_index_at_589_nm_by_polarisation": {"along a": 2.59, "along b": 2.51, "along c": 2.52}, "birefringence_at_long_wavelengths": 0.073, "birefringence_at_589_nm": 0.081, "abbe_number": 21, "onset_of_direct_absorption_at_1_per_μm_eV": 3.73, "onset_above_band_gap_eV": 0.22, "onset_of_direct_absorption_at_10_per_μm_eV": 4.45, "direct_absorption_at_589_nm_per_μm": 0, "efficiency_of_an_ideal_solar_cell_0.5_μm_thick_by_direct_absorption_percent": 0.6}, "structure": {"cell": {"a": 9.797, "b": 5.733, "c": 5.377}, "sites": [["Zn", "8b", 0.172, 0.1617, 0], ["Ta", "4a", 0, 0.3299, 0.4903], ["N", "4a", 0, 0.3462, 0.8588], ["N", "8b", 0.1596, 0.1699, 0.3776]], "relaxed_in": "r²SCAN", "starting_structure": "a calculated one from the Materials Project"}, "ground_state": {"method": "r²SCAN", "program": "dft", "energy_above_hull_meV_per_atom": 0, "magnetic_order": "none"}, "notes_on_the_results": {"notes": ["Every transition is moved up by 0.85 eV, which makes the least direct gap 3.57 eV, as in HSE06. The band gap in HSE06 is 3.51 eV, and without phonons nothing is absorbed between the two.", "The transition across r²SCAN's least direct gap, at the zone-boundary point k = (1, 0, 0), is weak: its Kane energy 2|p|²/m is 0.35 eV, as a mean over polarisations (1.0 along a, 0.00 along b and 0.00 along c). The first transition at that point whose mean Kane energy is 1 eV or more lies 2.03 eV higher.", "Some polarisation reaches 1 per μm at 3.60 eV, and at 4.07 eV all of them do, a spread of 0.48 eV. By axis, it is first reached at 3.60 eV along a, 4.05 eV along b and 4.07 eV along c.", "Up to 11 eV, the mean ε₂, smoothed, has peaks of 9.9 at 5.3 eV and 9.6 at 6.8 eV."]}, "run_times": {"this_property": ["HSE06 single point with band energies (12 atoms, 64 k-points, bands at 2 k-points): 28 s on 16 vCPUs (AMD EPYC).", "r²SCAN single point with independent-particle optics, 2 runs (12 atoms, 120 k-points): 14 s (1 k-point for the optics, 29 empty bands) and 2.1 min (45 empty bands) on 4 vCPUs (AMD EPYC).", "Together these used 17 vCPU-minutes."]}}